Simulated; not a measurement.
{"formula": "HgCdO2", "space_group": "C2/m", "property": "point defect", "of": {"defect": "In on Cd's site"}, "method": {"name": "r²SCAN supercell at one k-point, searched from several starting structures in PBEsol, corrected for its size, and set against HSE06's band edges, with the energies of the states that are stable or nearly so from a larger supercell of 128 atoms", "program": "VASP 6.6.1, with our DFT code for the band edges and the permittivity, and pydefect 0.10.1 for the correction", "known_error": "Twenty donors' levels were 0.15 eV from measured ones on average, but the seven deeper than 0.1 eV were 0.4 off and the worst 1.4; formation energies were 0.5 eV off for Schottky and Frenkel pairs, nearly all in halides, and a like calculation of neutral oxygen vacancies was 0.8 eV off; those tests had no larger supercell."}, "notes": ["Charges from +1 to −1 were calculated, in a supercell of 64 atoms whose images lie 10.5 Å apart. There, at one mean-value k-point, away from Γ, VASP relaxed twelve defect structures with PBEsol, and then, with r²SCAN, the best at each charge that the defect held. A relaxation stops, often at its first step in the second functional, once it is predicted to gain under 4 meV more in the first or 8 meV in the second, and that gain is counted. One that runs out of steps may have up to 50 meV left. The size correction (after Kumagai and Oba) uses a static permittivity of 7.7 to 10.9 by axis.", "Only the nearest neighbours are listed, so longer bonds may be left out.", "The remaining notes are on the crystal's structure and ground state.", "The gap of an oxide of Zn, Cd, In or tetravalent Sn in r²SCAN is often half the real one."], "caution": "Some of these results are doubtful; see the notes after them.", "structure": {"cell": {"a": 6.036, "b": 3.473, "c": 6.241, "beta": 99.71}, "sites": [["Hg", "2a", 0, 0, 0], ["Cd", "2d", 0, 0.5, 0.5], ["O", "4i", 0.1336, 0, 0.3123]], "relaxed_in": "r²SCAN", "starting_structure": "a calculated one from the Materials Project"}, "values": {"host_band_gap_eV": 1.93, "stable_charges": [1, 0], "transition_levels": [{"charges": "+1/0", "above_valence_band_eV": 1.86, "below_conduction_band_eV": 0.07, "kind": "shallow donor"}], "formation_energy_with_fermi_level_at_valence_band_top_eV": {"+1": -1.46, "0": 0.41}, "formation_energy_with_fermi_level_in_mid_gap_eV": -0.49, "growth_for_these_energies": {"chemical_potentials_from_elements_at_0_K_eV": {"In": -3.33, "Cd": -1.61}, "in_equilibrium_with": ["elemental Hg", "solid CdO from the Materials Project", "solid CdIn₂O₄ from the Materials Project"]}}, "ground_state": {"method": "r²SCAN", "program": "our DFT code", "energy_above_hull_meV_per_atom": 0, "magnetic_order": "none"}, "notes_on_the_results": {"notes": ["The perfect crystal gains by a distortion that a defect or a carrier set off in another calculation, so it is probably unstable at 0 K, and these numbers are for the undistorted form.", "Aligned by the mean electrostatic potential, HSE06's valence-band top lies 0.70 eV below r²SCAN's, and its conduction-band bottom 0.30 eV above r²SCAN's, whose gap is 0.93 eV with the supercell's settings. These values leave out spin–orbit coupling, which widens the ground state's gap by 0.04 eV. Unless it is said below, a deep level stays put while those edges move, so its depth changes by that edge's shift.", "With r²SCAN, VASP also relaxed the states that are stable or nearly so in a larger supercell, of 128 atoms whose images lie 13.9 Å apart, and corrected them likewise. That changed their energies by +0.01 eV at +1. The results include those changes, while the structures and any other state's energy are the first cell's. Counting from the valence-band top, the first cell alone gave (+1/0) shallow, about 0.069 eV from the conduction-band bottom by a hydrogen-like model.", "The level (+1/0) is shallow: no deeper state of its electron was found by a search that began in PBEsol, and a hydrogen-like model with a calculated band mass of 0.38 free-electron masses binds it by roughly 0.069 eV.", "At a charge of +1, it has 6 O at 2.19 Å, where Cd had 6 O at 2.32 Å.", "By these energies the crystal can't form from O₂ at 1000 K and 1 bar (−1.10 eV for O), so the growth that needs the least of that gas is taken, whether or not it is the best.", "At a charge of −1 the extra electrons spread widely from each of the search's usual starting structures that settled in PBEsol, whose conduction band lies too low. So three distorted starting structures were relaxed again at a k-point where that band lies 1.05 eV higher. None gave a settled structure with those electrons localised in the gap. A DX centre isn't ruled out.", "With the Fermi level less than 1.46 eV above the valence-band top its energy is below zero, so it would form until it had pushed the Fermi level back."]}, "run_times": {"this_property": ["Our DFT code, r²SCAN single point (4 atoms, 147 k-points): 7 s on 4 vCPUs (AMD EPYC).", "Our DFT code, HSE06 single point (4 atoms, 256 k-points): 23 s on 16 vCPUs (AMD EPYC).", "Our DFT code, r²SCAN single point with band energies (4 atoms, 288 k-points, bands at 4 k-points): 6 s on 4 vCPUs (AMD EPYC).", "Our DFT code, r²SCAN DFPT Γ-point phonons, permittivity and Born charges with their ground state (4 atoms, 324 k-points, further k-points of its own for the field's response): 33 s on 16 vCPUs (Intel Xeon).", "pydefect, finite-size charge corrections, 12 runs: 2 to 3 s each on 4 vCPUs (AMD EPYC), summing to 34 s.", "Its runs, timed or not, include those on the perfect crystal, and any on an element, but not those behind its hull of competing phases."]}}